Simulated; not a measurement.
{"formula": "Li2TlBr3", "space_group": "P-4m2", "property": "refractive index and optical absorption", "method": {"name": "r²SCAN+rVV10 by independent particles, moved to HSE06's gap, without excitons, local fields, phonons or spin–orbit coupling", "program": "dft", "known_error": "In our tests on 54 crystals with direct gaps over 1.2 eV, it missed the refractive index measured below the gap by 3% on average, while Abbe numbers were about a quarter too high, and absorption near the edge was often only half the measured."}, "notes": ["If p, d or f levels of Tl form a band edge, spin–orbit coupling mixes them, which can shrink the spread between polarisations.", "The onsets share the error of HSE06's gap. In our tests on ten halides of Tl or Pb, HSE06 without spin–orbit coupling missed the measured gap by 0.3 eV on average, either way.", "In our tests on five halides of Tl or Pb, HSE06's gap with the coupling was 0.4 to 1.0 eV narrower than the measured one.", "The remaining notes are on the crystal's structure and ground state.", "Without spin–orbit coupling, the gap in r²SCAN+rVV10 of a halide of Tl or Pb is typically about 10% too narrow.", "With spin–orbit coupling a gap in r²SCAN+rVV10 is usually too narrow, so it needn't be nearer the real one than the gap without."], "caution": "Some of these results are doubtful; see the notes after them.", "structure": {"cell": {"a": 4.006, "c": 9.94}, "sites": [["Li", "2g", 0, 0.5, 0.3503], ["Tl", "1a", 0, 0, 0], ["Br", "1d", 0, 0, 0.5], ["Br", "2f", 0.5, 0.5, 0.1949]], "relaxed_in": "r²SCAN+rVV10", "starting_structure": "a calculated one, made by putting other elements into a structure from the Materials Project or the Crystallography Open Database and relaxing it with the learned potential PET-OMat"}, "values": {"refractive_index_at_long_wavelengths": 1.93, "electronic_permittivity": 3.72, "refractive_index_at_589_nm": 1.99, "refractive_index_at_589_nm_by_polarisation": {"across c": 1.99, "along c": 1.97}, "birefringence_at_long_wavelengths": 0.015, "birefringence_at_589_nm": 0.018, "abbe_number": 23, "onset_of_direct_absorption_at_1_per_μm_eV": 4.57, "onset_above_band_gap_eV": 0.34, "onset_of_direct_absorption_at_10_per_μm_eV": 4.82, "direct_absorption_at_589_nm_per_μm": 0, "efficiency_of_an_ideal_solar_cell_0.5_μm_thick_by_direct_absorption_percent": 0.0}, "ground_state": {"method": "r²SCAN+rVV10", "program": "dft", "energy_above_hull_meV_per_atom": 24, "magnetic_order": "none"}, "notes_on_the_results": {"notes": ["Every transition is moved up by 0.50 eV, which makes the least direct gap 4.51 eV, as in HSE06. The band gap in HSE06 is 4.22 eV, and without phonons nothing is absorbed between the two.", "The transition across r²SCAN+rVV10's least direct gap, at Z, is allowed: its Kane energy 2|p|²/m is 1.90 eV, as a mean over polarisations (0.00 across c and 5.7 along c). Another strong transition lies only 0.14 eV higher, and isn't counted.", "Some polarisation reaches 1 per μm at 4.52 eV, and at 4.66 eV all of them do, a spread of 0.14 eV. By axis, it is first reached at 4.66 eV across c and 4.52 eV along c.", "Up to 12 eV, the mean ε₂, smoothed by 0.1 eV, has peaks of 6.7 at 6.4 eV and 4.5 at 10.7 eV.", "Spin–orbit coupling, which is left out, narrows the least direct gap by 0.25 eV, and may move the onsets by as much."]}, "run_times": {"this_property": ["HSE06 single point with band energies (6 atoms, 36 k-points, bands at 5 k-points): 8 s on 16 vCPUs (Intel Xeon).", "r²SCAN+rVV10 single point with independent-particle optics (6 atoms, 100 k-points, 50-point k-mesh for the optics, 50 bands, k·p interpolation between the k-points): 36 s on 4 vCPUs (Intel Xeon).", "r²SCAN+rVV10 single point with independent-particle optics (6 atoms, 100 k-points, 1 k-point for the optics, 15 empty bands): 12 s on 4 vCPUs (Intel Xeon).", "Together these used 5.3 vCPU-minutes."]}}